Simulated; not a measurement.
{"formula": "Ag3AsSe4", "space_group": "P-43m", "property": "relaxed structure and formation energy", "method": {"name": "r²SCAN+rVV10", "program": "dft", "known_error": "On compounds with a large volume per atom in our tests, it missed measured formation enthalpies by 0.06 eV per atom and volumes by 1.7% on average. Its competing phases and elements may have used one too. Put on one zero, their energies agreed within 0.13 meV per atom in nine of ten, but about one magnetic run in fifty ended in another state."}, "notes": ["A learned potential took the relaxation's first steps, and DFT finished it. No distortion of lower symmetry was looked for, except any that an order of spins or orbitals brings, so the crystal may be unstable against one.", "The hull is built from a list of measured and predicted phases of these elements, in the same method. Most of those were relaxed by a learned potential and then loosely by DFT, which in a few left the potential's cell as it was.", "In our tests the cohesive energies of 22 transition metals missed by 0.4 eV per atom on average, and a compound carries its elements' errors in proportion.", "The states at the Fermi level are averaged over about 0.1 eV.", "The formation energy is relative to fcc Ag, grey As and trigonal Se."], "values": {"formation_energy_eV_per_atom": -0.032, "energy_above_hull_meV_per_atom": 92, "cohesive_energy_eV_per_atom": 2.95, "band_gap_eV": 0.0, "states_at_fermi_level_per_eV_per_atom": 0.32, "unenhanced_sommerfeld_coefficient_mJ_per_K2_per_mol_of_atoms": 0.75, "density_g_per_cm3": 5.77, "volume_Å3_per_atom": 25.69, "magnetic_order": "none", "dimensions_of_bonding": 3, "is_polar": false, "nearest_neighbours_Å": {"As–Se": 2.38, "Ag–Se": 2.62}, "neighbours": {"Ag": "4 Se at 2.62 Å [AgSe₄ tetrahedron, angles 106 to 117°]", "As": "4 Se at 2.38 Å [AsSe₄ tetrahedron]", "Se": "1 As at 2.38 Å and 3 Ag at 2.62 Å"}, "lowest_mixture_of_other_formulas": [{"formula": "Ag3AsSe3", "space_group": "Pnma", "share_of_atoms": 0.583, "formation_energy_eV_per_atom": -0.136}, {"formula": "AgSe2", "space_group": "Pa-3", "share_of_atoms": 0.25, "formation_energy_eV_per_atom": -0.088, "structure_is_by_analogy": true}, {"formula": "AgAsSe2", "space_group": "R-3", "share_of_atoms": 0.167, "formation_energy_eV_per_atom": -0.141, "structure_is_by_analogy": true}], "energy_above_that_mixture_meV_per_atom": 92}, "structure": {"cell": {"a": 5.901}, "sites": [["Ag", "3c", 0, 0.5, 0.5], ["As", "1a", 0, 0, 0], ["Se", "4e", 0.2333, 0.2333, 0.2333]], "relaxed_in": "r²SCAN+rVV10", "before_relaxation": {"source": "a calculated one from the Alexandria database", "space_group": "P-43m", "cell": {"a": 6.002}, "sites": [["Ag", "3c", 0, 0.5, 0.5], ["As", "1a", 0, 0, 0], ["Se", "4e", 0.235, 0.235, 0.235]]}}, "notes_on_the_results": {"notes": ["Through its 4 Se, Ag shares corners with 8 Ag (Ag–Se–Ag 106°) and 4 As. Through its 4 Se, As shares corners with 12 Ag.", "Another structure of this formula, one built by analogy with a form of Ag₃PSe₄, in space group Pmn2_1, lies 53 meV per atom below the crystal. That structure has a formation energy of −0.085 eV per atom and 24.6 Å³ per atom, and is listed with 16 atoms in its primitive cell. On its own mesh of k-points, that structure's gap is 0.3 eV in r²SCAN+rVV10 (a full calculation, which looks between those k-points, may find it up to 1 eV narrower, or closed).", "No lower state came from starting with parallel spins."]}, "run_times": {"relaxation_and_ground_state": ["The learned potential PET-MAD, first guess at the structure, which DFT may not use (8 atoms): 14 s on 4 vCPUs (AMD EPYC).", "r²SCAN+rVV10 single point, 5 runs (8 atoms): from 10 s (256 k-points, light settings) to 19 s (256 k-points, spin-polarised, light settings) on 4 vCPUs (AMD EPYC), summing to 74 s.", "r²SCAN+rVV10 relaxation (8 atoms, 256 k-points, 5 steps): 20 s on 4 vCPUs (AMD EPYC).", "r²SCAN+rVV10 single point with band energies (8 atoms, 256 k-points, bands at 72 k-points): 20 s on 4 vCPUs (AMD EPYC).", "Together these used 8.5 vCPU-minutes."]}}